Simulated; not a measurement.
{"formula": "Ce2N2Se", "space_group": "P-3m1", "property": "infrared spectrum", "method": {"name": "r²SCAN, from the harmonic vibrations at Γ and the Born charges", "program": "dft", "known_error": "In our tests of r²SCAN on 200 measured infrared and Raman lines of 41 crystals, half of the frequencies were within 1.6% and nine in ten within 7%, soft ones worst, but no intensity was compared with a measurement."}, "notes": ["By symmetry, the optical modes are 2A1g + 2Eg, seen in Raman spectra alone; and 2A2u + 2Eu, seen in infrared spectra alone.", "Only a few kinds of bond are examined in naming a mode's motion, so it may also stretch others.", "The lines are at their harmonic, transverse frequencies. Stability away from Γ wasn't calculated. Intensities are areas, averaged over directions and for a mole of the formula as it's written. A relative one has the largest as 100, and is null where symmetry forbids the line. Brackets give the direction of the field that is absorbed. Only the main shares of the kinetic energy are given.", "The remaining notes are on the crystal's structure and ground state.", "The gap in r²SCAN is typically 20 to 30% too narrow, by our tests."], "values": {"infrared_active_lines": 4, "strongest_line_cm-1": 313, "its_intensity_km_per_mol": 6514, "total_intensity_km_per_mol": 9444, "highest_polar_longitudinal_frequency_cm-1": 566, "lines": [{"frequency_cm-1": 117, "symmetry": "Eg", "relative_intensity": null, "raman_active": true, "kinetic_energy": "Ce 100%"}, {"frequency_cm-1": 128, "symmetry": "Eu (⊥ c)", "relative_intensity": 4, "raman_active": false, "kinetic_energy": "Se 79%, Ce 20%"}, {"frequency_cm-1": 152, "symmetry": "A2u (∥ c)", "relative_intensity": 9, "raman_active": false, "kinetic_energy": "Se 77%, Ce 23%"}, {"frequency_cm-1": 209, "symmetry": "A1g", "relative_intensity": null, "raman_active": true, "kinetic_energy": "Ce 97%"}, {"frequency_cm-1": 313, "symmetry": "Eu (⊥ c)", "relative_intensity": 100, "raman_active": false, "kinetic_energy": "N 92%", "motion": "stretches Ce–N"}, {"frequency_cm-1": 380, "symmetry": "Eg", "relative_intensity": null, "raman_active": true, "kinetic_energy": "N 100%", "motion": "stretches Ce–N"}, {"frequency_cm-1": 445, "symmetry": "A1g", "relative_intensity": null, "raman_active": true, "kinetic_energy": "N 97%", "motion": "stretches Ce–N"}, {"frequency_cm-1": 468, "symmetry": "A2u (∥ c)", "relative_intensity": 32, "raman_active": false, "kinetic_energy": "N 93%", "motion": "stretches Ce–N"}]}, "structure": {"cell": {"a": 3.929, "c": 6.984}, "sites": [["Ce", "2d", "1/3", "2/3", 0.2972], ["N", "2d", "1/3", "2/3", 0.6239], ["Se", "1a", 0, 0, 0]], "relaxed_in": "r²SCAN", "starting_structure": "a calculated one from the Materials Project"}, "ground_state": {"method": "r²SCAN", "program": "dft", "energy_above_hull_meV_per_atom": 0, "magnetic_order": "none"}, "notes_on_the_results": {"notes": ["The Born charges, as means over directions and each element's atoms, are 5.71 for Ce, −4.30 for N and −2.82 for Se. A line's dipole needn't follow from the mean Born charges, since their principal values run from −3.87 to −2.30 for Se."]}, "run_times": {"this_property": ["r²SCAN DFPT Γ-point phonons, permittivity and Born charges with their ground state (5 atoms, 288 k-points, 288-point k-mesh for the field's response in a reduced basis, 2,160-point k-mesh for the sum of the electric susceptibility): 2.4 min on 16 vCPUs (AMD EPYC)."]}}